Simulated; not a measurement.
{"formula": "TlLuTe2", "space_group": "R-3m", "property": "band gap", "method": {"name": "HSE06, without phonons or spin–orbit coupling, but for the values that name the coupling", "program": "dft", "known_error": "In our tests on 56 compounds of Tl, Pb or Bi, HSE06 without spin–orbit coupling missed the measured gap by 0.5 eV on average, and was usually too wide."}, "notes": ["HSE06's band edges were sought on its k-mesh, at points where the ground state's bands lie at or near their edges, and where its own levels pointed to a narrower gap. So a place that symmetry doesn't fix is usually taken from those bands, and is only rough.", "The change that spin–orbit coupling makes to the gap is from HSE06 made self-consistent with it.", "In our tests on 16 gaps under 4 eV, HSE06 with the coupling was 0.2 eV narrower than measured on average, and it can be 1 eV narrower in an ionic crystal.", "Coordinates of k are in the reciprocal axes of the conventional cell."], "structure": {"cell": {"a": 4.336, "c": 24.289}, "sites": [["Tl", "3a", 0, 0, 0], ["Lu", "3b", 0, 0, 0.5], ["Te", "6c", 0, 0, 0.2369]], "relaxed_in": "r²SCAN+rVV10", "starting_structure": "a calculated one from the Materials Project"}, "values": {"band_gap_eV": 0.96, "gap_type": "indirect", "valence_top_at": "zone-boundary point k = (0, 0, 1.5)", "conduction_bottom_at": "near k = (0, 0.44, 1.39)", "least_direct_gap_eV": 2.07, "least_direct_gap_at": "zone-boundary point k = (0, 0, 1.5)", "band_gap_with_spin_orbit_eV": 0.79, "least_direct_gap_with_spin_orbit_eV": 1.8}, "ground_state": {"method": "r²SCAN+rVV10", "program": "dft", "energy_above_hull_meV_per_atom": 0, "band_gap_eV": 0.73, "band_gap_with_spin_orbit_eV": 0.59, "magnetic_order": "none"}, "run_times": {"this_property": ["HSE06 single point with band energies, 2 runs (4 atoms): 8 s (32 k-points, bands at 2 k-points) and 14 s (108 k-points, bands at 4 k-points) on 16 vCPUs (AMD EPYC).", "HSE06+SOC single point with band energies (4 atoms, 32 k-points, bands at 2 k-points): 48 s on 16 vCPUs (AMD EPYC).", "Together these used 19 vCPU-minutes."]}}